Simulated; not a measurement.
{"formula": "FeSnF4", "space_group": "C2/c", "property": "magnetic ordering temperature, exchange couplings and magnons", "method": {"name": "r²SCAN+U (U = 2.5 eV on Fe) fit to collinear orders' energies, with a classical Monte Carlo", "program": "The DFT code and UppASD 6.0.2", "known_error": "On oxides and fluorides with a U it was mostly too low, and came within a quarter of the measured ordering temperature for 7 of 9 in our first test but only 1 of 11 in a second, where it gave 0.1 to 2 times the measured one, and it was far too high for a ferromagnetic iodide."}, "notes": ["The couplings are from the energies of collinear orders, with the relaxed crystal held. 16 runs were made, in cells of up to 24 atoms. The k-meshes have 24 to 50 points.", "The magnons are from linear spin-wave theory without anisotropy.", "The Curie–Weiss temperature is much rougher than an ordering temperature, and can have the wrong sign where couplings compete.", "A coupling's neighbours are the number of such pairs that an atom of its first site has, on average.", "With the same couplings, quantum spins S would have mean-field and Curie–Weiss temperatures (S + 1)/S times as large as these classical ones.", "With a U the couplings and magnons may still be too strong. Classical spins order too low, which can hide that in the temperature.", "The values leave out spin–orbit coupling.", "The remaining notes are on the crystal's structure and ground state.", "In our tests on five chlorides and bromides, the gap in r²SCAN with a U was up to 1.5 eV too narrow. We have tested no fluoride, whose gap may be several eV too narrow.", "r²SCAN+U can choose the wrong magnetic order, or give one to a crystal that really has none."], "caution": "Some of these results are doubtful; see the notes after them.", "structure": {"cell": {"a": 12.819, "b": 4.864, "c": 5.625, "beta": 102.21}, "sites": [["Fe", "4c", 0.25, 0.25, 0], ["Sn", "4e", 0, 0.2439, 0.25], ["F", "8f", 0.0895, 0.4271, 0.9516], ["F", "8f", 0.1924, 0.0549, 0.2774]], "relaxed_in": "r²SCAN+U (U = 2.5 eV on Fe)", "starting_structure": "a calculated one from the Alexandria database"}, "values": {"neel_temperature_K": 28, "mean_field_temperature_K": 48, "curie_weiss_temperature_K": -49, "model_keeps_the_order": true, "magnon_bandwidth_meV": 6.3, "fastest_magnon_speed_km_per_s": 2.6, "slowest_magnon_speed_km_per_s": 1.1, "mean_spins_with_what_they_induce_μB": {"Fe": 4.0}, "chief_couplings": [{"pair": "Fe–Fe", "distance_Å": 3.72, "neighbours": 4, "spins": "opposed", "J_meV": -3.05}, {"pair": "Fe–Fe", "distance_Å": 5.63, "neighbours": 2, "spins": "parallel", "J_meV": -0.08}, {"pair": "Fe–Fe", "distance_Å": 6.86, "neighbours": 2, "spins": "opposed", "J_meV": -0.2}]}, "ground_state": {"method": "r²SCAN+U", "program": "dft", "energy_above_hull_meV_per_atom": 24, "magnetic_order": "antiferromagnetic"}, "notes_on_the_results": {"notes": ["They are fitted to E = −Σ J e·e over pairs of unit vectors, so a positive J favours parallel spins. There are 7 couplings, out to 7.4 Å, which take in those of longer bonds. Of the couplings, 4 are too small to tell from none, and taken as none. The fit has no separate term for one bond within that reach, at 7.44 Å, so its coupling is either missing or taken in by others. The fit misses the energies by 0.02 meV per spin, where those energies span 13 meV per spin.", "All of one atom's couplings add up to: Fe +12.4 meV. In such a sum each counts as positive where it favours this order. In the model, parallel spins lie 13 meV per spin above this order, with the structure held.", "In the model this order is stable against every small turn, so no spiral, canting or other order lies lower.", "The remaining notes are on the crystal's structure and ground state.", "The crystal's relaxation moved far from the starting structure.", "The crystal's relaxation began in space group Cc with 12 atoms in the primitive cell, and ended within 0.03 Å of the higher symmetry of space group C2/c.", "Another structure of this formula, one from Alexandria in space group P-1, lies 5 meV per atom below the crystal."]}, "run_times": {"this_property": ["r²SCAN+U single point, 10 runs (24 atoms, spin-polarised): from 7 s (32 k-points) to 15 s (24 k-points) on 16 vCPUs (AMD EPYC), summing to 1.8 min.", "r²SCAN+U single point, 6 runs (spin-polarised): from 15 s (12 atoms, 50 k-points) to 33 s (24 atoms, 30 k-points) on 4 vCPUs (AMD EPYC), summing to 2.7 min.", "UppASD, classical Heisenberg Monte Carlo temperature scan with the model's ground state and spin waves (4 spins and 16 couplings per cell, supercells of some thousands of spins): 28 s on 16 vCPUs (AMD EPYC).", "Together these used 47 vCPU-minutes."]}}